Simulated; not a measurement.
{"formula": "La3CuGeSe7", "space_group": "P6_3", "property": "point defect", "of": {"defect": "Ge on La's site"}, "method": {"name": "HSE06 supercell at one k-point, with the atoms held where r²SCAN+rVV10 left them after a search in PBEsol, and corrected for its size", "program": "VASP 6.6.1, with our DFT code for the band gap and the permittivities, and pydefect 0.10.1 for the correction"}, "notes": ["Charges from +1 to −1 were calculated, in a supercell of 48 atoms whose images lie 10.7 Å apart. There, at one mean-value k-point, away from Γ, VASP relaxed ten defect structures with PBEsol, and then, with r²SCAN+rVV10, the best at each charge that the defect held. A relaxation stops, often at its first step in the second functional, once it is predicted to gain under 4 meV more in the first or 8 meV in the second, and that gain is counted. One that runs out of steps may have up to 50 meV left. The size correction (after Kumagai and Oba) uses a static permittivity of 15.0 to 16.9 by axis.", "Only the nearest neighbours are listed, so longer bonds may be left out.", "The remaining notes are on the crystal's structure and ground state.", "r²SCAN+rVV10 puts Cu's and Ag's filled d levels too high, so such a compound's gap is typically 0.6 to 1.1 eV too narrow, and can close."], "caution": "Some of these results are doubtful; see the notes after them.", "values": {"host_band_gap_eV": 2.15, "stable_charges": [0, -1], "further_charges_may_be_stable": true, "transition_levels": [{"charges": "0/-1", "above_valence_band_eV": null, "below_conduction_band_eV": null}]}, "structure": {"cell": {"a": 10.718, "c": 6.154}, "sites": [["La", "6c", 0.1306, 0.3562, 0], ["Cu", "2a", 0, 0, 0.0274], ["Ge", "2b", "1/3", "2/3", 0.4147], ["Se", "2b", "1/3", "2/3", 0.7924], ["Se", "6c", 0.0926, 0.2524, 0.5165], ["Se", "6c", 0.1006, 0.5797, 0.2644]], "relaxed_in": "r²SCAN+rVV10", "starting_structure": "a measured one from the Crystallography Open Database"}, "ground_state": {"method": "r²SCAN+rVV10", "program": "our DFT code", "energy_above_hull_meV_per_atom": 0, "magnetic_order": "none"}, "notes_on_the_results": {"notes": ["VASP then ran HSE06 on three of the defect's structures and on the perfect cell, with the atoms held. Those are the states that were stable in r²SCAN or might become so, and the hybrid hasn't tested any other charge. The valence-band top is the perfect cell's highest level, moved by r²SCAN's step from its k-point to the true top, and the gap of 2.1 eV is HSE06's by our DFT code.", "A carrier is widely spread in the hybrid. In so small a cell its exchange with itself and the size correction then make its level too deep, so that isn't settled. In our tests such acceptors came out 0.15 to 0.35 eV deeper than measured.", "A charge of +1 isn't counted, since its last carriers are probably the band's own, which only so small a cell holds near the defect.", "As the Fermi level rises through the gap, the defect's charge seems to go from +1 to 0, then −1. (+1/0) isn't settled, and came out 0.11 eV above the valence-band top and 2.04 eV below the conduction-band bottom. (0/−1) isn't settled, and came out 0.27 eV above the valence-band top and 1.88 eV below the conduction-band bottom.", "Counting from the valence-band top, the study from r²SCAN+rVV10's energies, in the same gap, has (0/−1) at 0.10 eV.", "At a charge of +1, it has 5 Se at 2.56 to 2.91 Å and 1 Cu at 3.23 Å, where La had 8 Se at 2.98 to 3.32 Å and 1 Cu at 3.35 Å (of which 3 Se are now 3.78 to 3.90 Å away), and lies 0.8 Å off the site. At a charge of 0, with one unpaired electron, it has 5 Se at 2.63 to 2.97 Å and 1 Cu at 3.20 Å, where La had 8 Se at 2.98 to 3.32 Å and 1 Cu at 3.35 Å (of which 3 Se are now 3.67 to 3.80 Å away), and lies 0.7 Å off the site. At a charge of −1, it has 5 Se at 2.66 to 3.05 Å and 1 Cu at 3.12 Å, where La had 8 Se at 2.98 to 3.32 Å and 1 Cu at 3.35 Å (of which 3 Se are now 3.69 to 3.80 Å away), and lies 0.7 Å off the site.", "At a charge of +1 a carrier has a wide orbital, which in so small a cell gains up to 0.11 eV too much by exchange with itself, so it may be bound that much less.", "Much of the conduction-band bottom lies on La, whose 4f levels r²SCAN+rVV10 misplaces, so the defect's levels are less sure than usual."], "on_the_method": {"known_error": "This sort of defect wasn't checked systematically, but donors' levels deeper than 0.1 eV were 0.3 eV from measured ones on average, and anion vacancies' 0.5 eV."}}, "run_times": {"this_property": ["Our DFT code, r²SCAN single point (24 atoms, 36 k-points): 44 s on 4 vCPUs (AMD EPYC).", "Our DFT code, r²SCAN single point (24 atoms, 96 k-points): 24 s on 16 vCPUs (AMD EPYC).", "Our DFT code, r²SCAN single point with band energies, 2 runs (24 atoms, 36 k-points): 26 s (bands at 18 k-points) and 40 s (bands at 38 k-points) on 16 vCPUs (AMD EPYC).", "Our DFT code, HSE06 single point with band energies (24 atoms, 36 k-points, bands at 4 k-points): 9.7 min on 32 vCPUs (AMD EPYC).", "Our DFT code, r²SCAN single point with band energies (24 atoms, 45 k-points, bands at 4 k-points): 46 s on 4 vCPUs (AMD EPYC).", "Our DFT code, r²SCAN DFPT Γ-point phonons, permittivity and Born charges with their ground state (24 atoms, 45 k-points, further k-points of its own for the field's response): 3.2 min on 16 vCPUs (AMD EPYC).", "pydefect, finite-size charge corrections, 13 runs: 2 to 4 s each on 4 vCPUs (AMD EPYC), summing to 28 s.", "Its runs, timed or not, include those on the perfect crystal, and the semilocal search for the defect's structures."]}}